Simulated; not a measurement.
{"material": "amorphous SiO₂/largely crystalline HfO₂ with an oxide layer of 50% Al and 50% Dy", "family": "dipole layers between amorphous silica and largely crystalline hafnia", "design": {"dopant": "Al", "codopant": "Dy", "share": 50}, "added_cations_1e14_per_cm2": {"Al": 3.63, "Dy": 3.63}, "method": "Learned potentials made this structure. NEP89 quenched the two films, and PET-MAD relaxed them, and then, with every mass set to 25 u, melted the middle of the stack at 5000 K, held it at 3200 K for 4.5 ps, cooled it to 1400 K in 9 ps and then to 100 K, and relaxed it. r²SCAN in our DFT code at 500 eV (PAW, Γ point, dipole correction) then relaxed it for up to 12 steps, towards 0.12 eV/Å. Atoms tagged 0 stayed where the potentials put them, and those tagged 2 moved as one body. The undoped stacks' and crystalline oxides' values were calculated beforehand in our DFT code, with the same PAW files. A threshold shift is the vacuum step of a blank, which is the same stack with a layer of HfO₂, less this stack's. The learned potential is poor for open 4f shells, so it melted Y in place of Dy, and only the DFT relaxation tells the two apart. There Dy is trivalent, with its 4f electrons held in the core, so their levels are left out of the gap.", "check_against_measurements": "This method missed its check: for six elements, differences between mean shifts were 0.32 V off, where 0.25 was allowed and predicting no change gives 0.44. That supports a large change's direction, and not its size. The other quantities are unchecked. Measured with Al alone, in other stacks: +40 mV for each 10¹⁴/cm² (Suarez-Segovia et al., IEEE Electron Device Letters), and +0.12 V for 0.56 nm of its oxide (Zheng et al., IEEE Transactions on Electron Devices, 2022). Measured with Dy alone, in other stacks: about −0.25 V from a 1 nm cap, of which an unknown share reached the interface (Van Elshocht et al., Journal of Vacuum Science and Technology B 27, 209, 2009).", "limits": "There is no silicon channel, gate metal or fixed charge, and the layer was put at the interface by hand. The potentials have no explicit long-range electrostatics. PET-MAD's energies favour large dipoles more than r²SCAN's do, so it probably exaggerates differences between layers. The slab's free faces can set its gap. The melt's height is fixed by an assumed volume for each oxide, which the added thickness mostly repeats.", "note": "This is one small glass. Its step scatters from glass to glass by 0.6 to 1.2 V, depending on the layer, so only the mean of many is a prediction. A state's shares are as our DFT code divides it among the atoms, and another division would give other shares.", "caution": "Some of these results are doubtful; see the notes after them.", "zero_of_the_shifts": "The blank only adds HfO₂ to HfO₂, which should shift nothing, yet its vacuum step lies 0.26 ± 0.05 V from that of the stack with no layer, for an unknown cause. So the zero of these shifts is unsure by about that much, and those from the blank were mostly more negative than the measured ones. This layer's mean shift is negative from the blank and positive from the stack with no layer, so the calculation doesn't show which way it moves a threshold.", "threshold_shift_of_all_cells_V": {"mean": -0.203, "standard_error": 0.077, "cells": 127, "mean_from_the_stack_with_no_layer": 0.067}, "r2SCAN": {"vacuum_step_hafnia_less_silica_eV": -1.476, "slab_gap_eV": 4.034, "highest_filled_state_shares": {"O": 0.94, "Si": 0.01, "Hf": 0.03, "Dy": 0.01, "Al": 0.0}, "lowest_empty_state_shares": {"O": 0.42, "Si": 0.0, "Hf": 0.58, "Dy": 0.0, "Al": 0.0}, "threshold_shift_V": 0.181, "largest_force_left_eV_per_angstrom": 0.118, "dopants": {"Al": {"effective_coordination_number": 3.94, "oxygen_bond_angstrom": 1.76, "share_of_its_oxygens_on_Si": 0.44, "share_of_its_oxygens_on_Hf": 0.56}, "Dy": {"effective_coordination_number": 5.08, "oxygen_bond_angstrom": 2.266, "share_of_its_oxygens_on_Si": 0.37, "share_of_its_oxygens_on_Hf": 0.68}}, "Si_O_Si_bridges": 40, "oxygens_on_one_Si": 16, "O_O_bonds": 0}, "structure_from_the_learned_potentials": {"cell_angstrom": [10.5, 10.5, 29.0], "elements": "O O Si O O O O Si O O O Si O O O Si O Si Si O O O O O O O Si O Si Si O O O Si O O Si O Si O Si O O O O Si O O Si O Si O O O O Si O O Si O O Si Si O O Si Si O Si Si O O O O Hf O O O O O O O O O Hf Hf O Hf Hf O O Hf O Hf O O O Hf O Hf Hf O O O O O O Hf Hf O O O Hf Hf O O Hf O Hf O O Hf O O O Hf O O O O Hf Hf O Hf O O O Hf O O O O Hf Hf O Dy O Al Al O Dy O O O Dy Al O O O Dy O O Al O", "tags": "10001001100001100100101100100110101011111001100111110011100001001111001122121112221222121112211211212121222122111212121122221221111222112111212111111111111111111111", "positions_angstrom": [[6.412, 8.979, 9.986], [10.329, 9.98, 5.519], [3.38, 1.358, 6.222], [6.757, 5.049, 8.416], [0.555, 9.779, 10.172], [6.169, 8.656, 5.719], [4.841, 9.188, 7.901], [5.448, 7.847, 14.276], [4.936, 6.058, 10.166], [3.032, 5.545, 5.294], [8.821, 7.913, 5.595], [7.364, 7.682, 6.262], [7.902, 3.769, 6.447], [8.419, 7.281, 10.267], [3.49, 1.774, 10.444], [0.332, 0.782, 6.337], [10.494, 8.426, 7.627], [4.377, 2.045, 9.123], [10.331, 9.633, 8.716], [9.469, 2.91, 8.443], [6.628, 4.161, 10.85], [4.723, 3.605, 9.043], [2.638, 7.22, 11.605], [5.59, 0.925, 9.22], [10.488, 4.592, 6.739], [1.016, 7.548, 5.328], [10.306, 3.314, 9.765], [3.54, 8.05, 5.956], [9.413, 3.357, 6.882], [7.671, 7.406, 16.132], [9.294, 3.895, 10.862], [0.295, 0.471, 7.941], [0.471, 1.972, 10.433], [10.304, 8.426, 5.997], [4.866, 9.309, 14.78], [1.853, 0.997, 5.902], [1.45, 6.438, 12.365], [10.106, 10.012, 15.312], [3.556, 0.42, 11.324], [7.763, 3.097, 12.87], [0.55, 0.549, 11.207], [9.912, 2.078, 6.015], [6.963, 6.157, 5.958], [9.113, 0.846, 17.679], [0.875, 4.45, 9.218], [3.625, 4.202, 6.06], [1.872, 6.428, 7.459], [3.94, 9.649, 10.334], [7.782, 8.403, 9.324], [6.643, 1.039, 14.187], [5.738, 4.758, 9.648], [1.051, 7.053, 13.848], [3.558, 1.579, 7.829], [3.666, 2.724, 5.37], [4.616, 0.428, 12.476], [5.223, 9.836, 9.316], [4.623, 6.769, 15.212], [4.324, 0.111, 5.755], [2.386, 6.914, 5.976], [5.187, 4.408, 6.427], [7.48, 7.823, 7.862], [9.04, 7.018, 11.767], [4.714, 9.126, 6.3], [2.556, 3.998, 7.283], [7.031, 8.044, 14.714], [7.979, 4.227, 11.748], [7.356, 2.568, 14.362], [2.041, 0.372, 11.96], [6.7, 4.818, 6.804], [1.29, 4.928, 7.695], [1.998, 5.007, 12.91], [8.761, 9.676, 9.12], [6.431, 5.767, 23.642], [1.181, 8.521, 21.881], [4.537, 0.152, 19.359], [1.172, 5.793, 21.69], [8.701, 2.221, 15.147], [0.384, 4.379, 15.51], [3.394, 1.938, 19.463], [4.685, 8.523, 21.87], [4.683, 0.548, 21.685], [6.431, 0.517, 23.637], [6.853, 6.07, 16.456], [2.928, 5.768, 23.636], [9.934, 9.641, 22.179], [8.179, 1.804, 23.274], [2.113, 9.316, 15.007], [8.18, 7.053, 23.272], [1.002, 8.798, 19.364], [4.747, 8.368, 18.497], [1.091, 0.478, 18.668], [4.681, 1.806, 23.268], [4.68, 3.272, 21.879], [4.419, 6.527, 19.642], [6.482, 4.364, 20.098], [9.931, 8.206, 23.706], [7.45, 8.52, 17.302], [8.34, 0.732, 19.52], [6.429, 8.208, 23.693], [4.933, 3.308, 19.264], [4.68, 7.058, 23.263], [6.547, 9.758, 19.868], [6.428, 2.958, 23.703], [3.354, 4.073, 15.702], [1.177, 3.269, 21.878], [9.928, 5.764, 23.642], [8.187, 8.518, 21.881], [0.513, 8.041, 15.521], [9.926, 4.388, 22.172], [9.927, 2.956, 23.699], [1.14, 3.59, 18.501], [9.707, 2.022, 20.034], [8.124, 5.445, 19.482], [2.927, 4.389, 22.172], [10.438, 7.029, 19.173], [2.934, 8.207, 23.693], [1.923, 5.259, 14.94], [9.934, 0.515, 23.651], [1.166, 2.022, 19.796], [3.921, 0.252, 17.412], [2.928, 2.957, 23.699], [2.934, 9.64, 22.168], [8.186, 0.542, 21.694], [4.682, 5.793, 21.686], [9.914, 4.694, 20.173], [1.179, 1.804, 23.271], [2.935, 0.516, 23.635], [1.184, 1.526, 16.281], [4.752, 5.301, 18.171], [6.618, 6.901, 19.586], [3.215, 2.044, 16.638], [6.431, 4.389, 22.173], [8.177, 3.264, 21.879], [1.178, 7.055, 23.27], [9.752, 9.671, 20.052], [8.384, 4.37, 17.941], [8.178, 5.792, 21.69], [1.166, 5.479, 19.509], [2.888, 9.673, 20.097], [2.494, 7.132, 19.39], [1.176, 0.546, 21.69], [0.852, 8.994, 17.37], [6.437, 9.641, 22.168], [5.286, 4.823, 16.2], [8.902, 8.336, 12.661], [9.748, 3.165, 16.832], [0.082, 6.545, 11.504], [4.315, 7.082, 11.389], [6.521, 8.396, 18.736], [4.926, 2.972, 17.304], [1.373, 0.582, 14.236], [9.234, 7.25, 15.842], [3.575, 1.34, 14.853], [5.29, 7.573, 12.709], [8.511, 10.058, 13.822], [0.165, 0.186, 17.082], [10.145, 0.492, 12.551], [3.136, 4.655, 20.092], [6.135, 1.66, 19.384], [3.504, 8.552, 16.5], [1.98, 6.831, 16.3], [6.31, 3.615, 15.008], [4.954, 0.477, 14.148], [8.21, 5.722, 12.347]]}, "structure_after_r2SCAN": {"cell_angstrom": [10.5, 10.5, 29.0], "elements": "O O Si O O O O Si O O O Si O O O Si O Si Si O O O O O O O Si O Si Si O O O Si O O Si O Si O Si O O O O Si O O Si O Si O O O O Si O O Si O O Si Si O O Si Si O Si Si O O O O Hf O O O O O O O O O Hf Hf O Hf Hf O O Hf O Hf O O O Hf O Hf Hf O O O O O O Hf Hf O O O Hf Hf O O Hf O Hf O O Hf O O O Hf O O O O Hf Hf O Hf O O O Hf O O O O Hf Hf O Dy O Al Al O Dy O O O Dy Al O O O Dy O O Al O", "tags": "10001001100001100100101100100110101011111001100111110011100001001111001122121112221222121112211211212121222122111212121122221221111222112111212111111111111111111111", "positions_angstrom": [[6.42, 8.979, 9.979], [10.329, 9.98, 5.519], [3.38, 1.358, 6.222], [6.757, 5.049, 8.416], [0.568, 9.768, 10.162], [6.169, 8.656, 5.719], [4.841, 9.188, 7.901], [5.532, 7.8, 14.227], [4.952, 6.051, 10.137], [3.032, 5.545, 5.294], [8.821, 7.913, 5.595], [7.364, 7.682, 6.262], [7.902, 3.769, 6.447], [8.429, 7.276, 10.262], [3.53, 1.778, 10.45], [0.332, 0.782, 6.337], [10.494, 8.426, 7.627], [4.393, 2.044, 9.115], [10.331, 9.633, 8.716], [9.469, 2.91, 8.443], [6.635, 4.151, 10.85], [4.723, 3.605, 9.043], [2.65, 7.156, 11.56], [5.61, 0.926, 9.2], [10.488, 4.592, 6.739], [1.016, 7.548, 5.328], [10.319, 3.307, 9.758], [3.54, 8.05, 5.956], [9.413, 3.357, 6.882], [7.785, 7.328, 16.028], [9.303, 3.896, 10.839], [0.295, 0.471, 7.941], [0.482, 1.96, 10.423], [10.304, 8.426, 5.997], [4.971, 9.257, 14.755], [1.853, 0.997, 5.902], [1.469, 6.346, 12.302], [10.246, 9.952, 15.282], [3.587, 0.408, 11.303], [7.825, 3.051, 12.824], [0.578, 0.536, 11.195], [9.912, 2.078, 6.015], [6.963, 6.157, 5.958], [9.282, 0.772, 17.606], [0.889, 4.439, 9.214], [3.625, 4.202, 6.06], [1.872, 6.428, 7.459], [3.941, 9.654, 10.297], [7.789, 8.398, 9.324], [6.72, 0.975, 14.131], [5.748, 4.746, 9.644], [1.1, 6.955, 13.788], [3.558, 1.579, 7.829], [3.666, 2.724, 5.37], [4.652, 0.375, 12.446], [5.237, 9.838, 9.305], [4.728, 6.721, 15.176], [4.324, 0.111, 5.755], [2.386, 6.914, 5.976], [5.187, 4.408, 6.427], [7.48, 7.823, 7.862], [9.072, 6.993, 11.751], [4.714, 9.126, 6.3], [2.556, 3.998, 7.283], [7.122, 7.965, 14.628], [7.998, 4.214, 11.732], [7.429, 2.499, 14.303], [2.074, 0.352, 11.924], [6.7, 4.818, 6.804], [1.29, 4.928, 7.695], [2.016, 4.907, 12.826], [8.762, 9.679, 9.12], [6.604, 5.731, 23.543], [1.354, 8.485, 21.782], [4.703, 0.087, 19.241], [1.346, 5.757, 21.591], [8.778, 2.124, 15.075], [0.481, 4.269, 15.454], [3.552, 1.886, 19.36], [4.858, 8.487, 21.77], [4.857, 0.512, 21.585], [6.604, 0.481, 23.538], [6.991, 5.984, 16.364], [3.102, 5.732, 23.536], [10.107, 9.605, 22.08], [8.352, 1.768, 23.175], [2.231, 9.22, 14.874], [8.353, 7.017, 23.172], [1.184, 8.75, 19.28], [4.912, 8.338, 18.419], [1.248, 0.421, 18.599], [4.854, 1.77, 23.169], [4.853, 3.235, 21.78], [4.596, 6.48, 19.556], [6.638, 4.32, 20.005], [10.104, 8.17, 23.607], [7.583, 8.458, 17.187], [8.5, 0.685, 19.44], [6.602, 8.172, 23.594], [5.091, 3.252, 19.179], [4.854, 7.022, 23.164], [6.736, 9.698, 19.777], [6.602, 2.922, 23.604], [3.447, 4.014, 15.644], [1.35, 3.233, 21.779], [10.101, 5.728, 23.543], [8.36, 8.482, 21.782], [0.638, 7.969, 15.448], [10.099, 4.352, 22.072], [10.101, 2.92, 23.6], [1.312, 3.52, 18.412], [9.875, 1.976, 19.94], [8.285, 5.384, 19.379], [3.1, 4.353, 22.072], [10.618, 6.986, 19.038], [3.107, 8.171, 23.593], [1.996, 5.166, 14.864], [10.107, 0.479, 23.551], [1.335, 1.963, 19.728], [4.043, 0.195, 17.322], [3.101, 2.921, 23.599], [3.107, 9.604, 22.068], [8.36, 0.506, 21.594], [4.855, 5.757, 21.587], [10.089, 4.661, 20.065], [1.352, 1.768, 23.171], [3.108, 0.48, 23.536], [1.307, 1.461, 16.217], [4.901, 5.257, 18.082], [6.781, 6.85, 19.476], [3.326, 2.012, 16.592], [6.604, 4.353, 22.074], [8.35, 3.228, 21.78], [1.351, 7.019, 23.171], [9.929, 9.62, 19.963], [8.508, 4.263, 17.874], [8.351, 5.756, 21.59], [1.336, 5.434, 19.38], [3.06, 9.634, 20.006], [2.673, 7.095, 19.297], [1.349, 0.51, 21.59], [1.102, 8.942, 17.276], [6.61, 9.604, 22.069], [5.386, 4.778, 16.12], [8.993, 8.317, 12.645], [9.857, 3.037, 16.766], [0.097, 6.482, 11.458], [4.323, 7.037, 11.37], [6.684, 8.348, 18.636], [5.055, 2.918, 17.223], [1.485, 0.528, 14.19], [9.35, 7.183, 15.75], [3.674, 1.291, 14.811], [5.316, 7.543, 12.665], [8.619, 10.038, 13.839], [0.337, 0.112, 17.024], [10.201, 0.465, 12.555], [3.306, 4.61, 19.996], [6.288, 1.6, 19.276], [3.584, 8.499, 16.443], [2.075, 6.733, 16.221], [6.384, 3.547, 14.933], [5.037, 0.413, 14.107], [8.227, 5.706, 12.337]]}, "notes_on_the_results": {"known_limit": "Where our DFT code holds a lanthanide's 4f shell in the core, it uses pslibrary's PAW files with an added f projector. That projector was set by agreement with VASP, so a repeat in VASP isn't wholly independent. "}, "run_times": ["melt and quench of 2 cells with the learned potential PET-MAD, 64 runs (164 atoms): 2,225 to 6,183 s each on 4 vCPUs (AMD EPYC, Intel Xeon).", "r²SCAN relaxation in our DFT code, 128 runs (164 atoms): 113 to 864 s each on 16 vCPUs (AMD EPYC, Intel Xeon).", "HSE06 single point in our DFT code, 4 runs (164 atoms): 510 to 821 s each on 16 vCPUs (AMD EPYC, Intel Xeon)."]}